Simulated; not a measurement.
{"material": "amorphous SiO₂/largely crystalline HfO₂ with an oxide layer of 75% Be and 25% Th", "family": "dipole layers between amorphous silica and largely crystalline hafnia", "design": {"dopant": "Be", "codopant": "Th", "share": 25}, "added_cations_1e14_per_cm2": {"Be": 5.44, "Th": 1.81}, "method": "Learned potentials made this structure. NEP89 quenched the two films, and PET-MAD relaxed them, and then, with every mass set to 25 u, melted the middle of the stack at 5000 K, held it at 3200 K for 4.5 ps, cooled it to 1400 K in 9 ps and then to 100 K, and relaxed it. r²SCAN at 500 eV (PAW, Γ point, dipole correction) then relaxed it for up to 12 steps, towards 0.12 eV/Å. Atoms tagged 0 stayed where the potentials put them, and those tagged 2 moved as one body. The undoped stacks' and crystalline oxides' values were calculated beforehand in the DFT code, with the same PAW files. A threshold shift is the vacuum step of a blank, which is the same stack with a layer of HfO₂, less this stack's.", "check_against_measurements": "This method missed its check: for six elements, differences between mean shifts were 0.32 V off, where 0.25 was allowed and predicting no change gives 0.44. That supports a large change's direction, and not its size. The other quantities are unchecked. No measured shift was compared for Be. No measured shift was compared for Th.", "limits": "There is no silicon channel, gate metal or fixed charge, and the layer was put at the interface by hand. The potentials have no explicit long-range electrostatics. PET-MAD's energies favour large dipoles more than r²SCAN's do, so it probably exaggerates differences between layers. The slab's free faces can set its gap. The melt's height is fixed by an assumed volume for each oxide, which the added thickness mostly repeats.", "note": "This is one small glass. Its step scatters from glass to glass by 0.6 to 1.2 V, depending on the layer, so only the mean of many is a prediction. A state's shares are as the DFT code divides it among the atoms, and another division would give other shares.", "zero_of_the_shifts": "The blank only adds HfO₂ to HfO₂, which should shift nothing, yet its vacuum step lies 0.26 ± 0.05 V from that of the stack with no layer, for an unknown cause. So the zero of these shifts is unsure by about that much, and those from the blank were mostly more negative than the measured ones. This layer's mean shift is negative from the blank and positive from the stack with no layer, so the calculation doesn't show which way it moves a threshold.", "threshold_shift_of_all_cells_V": {"mean": -0.109, "standard_error": 0.065, "cells": 127, "mean_from_the_stack_with_no_layer": 0.157}, "r2SCAN": {"vacuum_step_hafnia_less_silica_eV": -2.338, "slab_gap_eV": 3.932, "highest_filled_state_shares": {"O": 0.93, "Si": 0.02, "Hf": 0.0, "Be": 0.01, "Th": 0.04}, "lowest_empty_state_shares": {"O": 0.39, "Si": 0.0, "Hf": 0.61, "Be": 0.0, "Th": 0.0}, "threshold_shift_V": 0.339, "largest_force_left_eV_per_angstrom": 0.109, "dopants": {"Be": {"effective_coordination_number": 3.04, "oxygen_bond_angstrom": 1.57, "share_of_its_oxygens_on_Si": 0.53, "share_of_its_oxygens_on_Hf": 0.47}, "Th": {"effective_coordination_number": 4.33, "oxygen_bond_angstrom": 2.226, "share_of_its_oxygens_on_Si": 0.67, "share_of_its_oxygens_on_Hf": 0.22}}, "Si_O_Si_bridges": 42, "oxygens_on_one_Si": 12, "O_O_bonds": 0}, "HSE06_on_that_structure": {"vacuum_step_hafnia_less_silica_eV": -2.511, "slab_gap_eV": 4.959}, "structure_from_the_learned_potentials": {"cell_angstrom": [10.5, 10.5, 28.0], "elements": "O O O O Si O O Si O O O Si O O Si O O Si O O O O O O O O O O Si O Si O Si O O Si O Si O O O O Si O Si O O Si O O Si Si Si O O Si O O O O O Si Si O Si Si O Si Si Si O O O O O O O O O O O Hf Hf O Hf Hf O O O O O O O O O O O O O Hf O Hf O Hf O O O Hf O O O O Hf O O O O O Hf O Hf O Hf Hf Hf Hf Hf Hf Hf Hf O O O Hf Hf O O Hf O O O Hf O Hf Be O Be O O O O O Be Be O O O O Th Th Be Be", "tags": "101111010100111100110011010010011000100010010101010101110000000101001001112111112221212111222121222222121211122211112212112111112122122222221112111111111111111111", "positions_angstrom": [[0.828, 1.726, 9.905], [8.316, 8.392, 5.334], [7.51, 2.628, 11.795], [2.392, 5.552, 13.353], [5.053, 5.158, 10.81], [1.398, 3.496, 11.719], [6.318, 6.711, 5.155], [6.645, 1.221, 11.909], [1.421, 1.264, 5.409], [8.63, 2.542, 14.189], [6.534, 1.057, 5.834], [5.37, 5.598, 5.847], [4.425, 9.381, 10.046], [4.31, 5.052, 9.386], [7.374, 6.342, 14.063], [2.278, 0.969, 11.938], [9.181, 1.003, 5.475], [1.27, 0.757, 8.706], [7.827, 0.368, 12.631], [1.622, 8.705, 13.554], [0.269, 9.429, 5.61], [5.67, 9.144, 5.642], [7.895, 6.837, 12.56], [3.173, 7.49, 8.808], [2.613, 5.385, 7.45], [8.876, 4.616, 12.128], [7.86, 4.992, 8.011], [8.038, 2.604, 7.192], [7.956, 3.876, 10.933], [3.978, 0.631, 5.61], [2.709, 4.539, 6.066], [9.122, 6.121, 10.06], [2.914, 8.732, 9.846], [3.137, 3.019, 6.363], [5.168, 0.045, 7.907], [8.206, 8.943, 8.234], [1.706, 9.769, 9.376], [0.126, 0.5, 5.993], [1.202, 4.577, 5.474], [2.591, 0.856, 7.779], [6.154, 0.814, 10.408], [9.595, 8.329, 7.656], [6.825, 8.054, 5.917], [2.45, 8.1, 11.267], [2.78, 1.459, 6.278], [7.25, 9.212, 9.582], [8.992, 4.563, 5.672], [9.179, 6.283, 11.729], [10.44, 6.802, 5.681], [5.416, 1.554, 12.85], [10.389, 5.257, 6.154], [2.637, 4.142, 12.55], [3.793, 6.082, 8.291], [0.014, 7.03, 12.079], [9.028, 3.596, 9.752], [9.019, 1.122, 13.496], [3.939, 5.173, 5.178], [8.042, 10.459, 7.669], [7.034, 8.044, 7.546], [0.086, 0.824, 7.605], [4.993, 6.322, 7.248], [9.786, 8.22, 6.04], [7.77, 4.099, 6.662], [5.927, 6.954, 14.37], [9.235, 4.966, 8.881], [5.773, 10.066, 9.421], [6.305, 4.276, 6.003], [5.329, 0.082, 6.284], [1.034, 1.887, 11.528], [7.97, 1.132, 6.557], [10.423, 5.112, 7.789], [4.06, 4.28, 11.765], [2.967, 3.038, 13.706], [9.912, 3.519, 19.204], [5.83, 7.066, 22.79], [10.338, 7.073, 19.1], [7.087, 4.486, 16.761], [9.966, 1.841, 17.123], [5.026, 0.053, 19.156], [2.561, 4.548, 15.746], [8.592, 1.814, 21.028], [1.872, 8.811, 22.417], [4.458, 0.063, 21.318], [2.643, 10.289, 15.737], [9.706, 3.564, 21.317], [6.24, 5.288, 18.692], [5.87, 5.309, 20.834], [4.849, 5.451, 17.227], [6.572, 4.606, 10.585], [4.712, 3.612, 19.141], [8.272, 7.06, 22.843], [3.02, 0.062, 22.841], [3.343, 5.313, 21.029], [1.828, 3.282, 18.306], [0.579, 7.064, 22.789], [1.944, 0.219, 18.735], [5.83, 3.562, 22.792], [0.622, 8.81, 20.832], [3.02, 3.562, 22.845], [1.872, 5.312, 22.417], [8.271, 0.062, 22.841], [7.124, 8.811, 22.418], [2.217, 8.462, 17.658], [1.872, 1.81, 22.417], [0.673, 6.612, 15.469], [0.62, 5.313, 20.831], [9.86, 0.051, 19.162], [0.552, 8.928, 18.705], [4.721, 7.079, 19.218], [3.343, 1.814, 21.028], [8.594, 8.812, 21.028], [8.592, 5.313, 21.027], [1.392, 8.525, 15.472], [10.26, 1.422, 12.44], [4.661, 9.471, 13.379], [4.211, 1.776, 17.391], [8.271, 3.564, 22.844], [5.87, 1.804, 20.835], [3.713, 7.066, 17.36], [0.62, 1.803, 20.833], [3.548, 3.851, 17.358], [7.292, 6.917, 18.738], [7.123, 1.81, 22.419], [6.251, 8.608, 18.739], [3.515, 10.354, 17.534], [0.597, 5.211, 18.635], [0.645, 1.77, 18.758], [8.547, 3.383, 17.517], [4.457, 3.563, 21.321], [5.873, 1.919, 18.681], [3.02, 7.062, 22.842], [5.871, 8.81, 20.834], [3.06, 7.217, 15.402], [9.708, 0.063, 21.316], [7.123, 5.312, 22.419], [3.343, 8.812, 21.028], [0.58, 3.564, 22.787], [4.458, 7.064, 21.318], [5.83, 0.063, 22.79], [0.579, 0.062, 22.789], [7.042, 4.67, 14.083], [8.857, 0.144, 16.707], [7.367, 1.639, 17.31], [9.708, 7.063, 21.316], [6.257, 4.236, 15.454], [2.423, 5.718, 18.15], [1.998, 5.824, 14.978], [7.276, 3.524, 19.095], [10.38, 9.236, 16.803], [9.259, 0.124, 14.76], [4.878, 3.543, 15.545], [5.116, 6.641, 11.364], [3.59, 3.83, 14.836], [1.196, 7.979, 12.222], [9.848, 4.992, 17.047], [4.838, 8.8, 17.238], [7.58, 9.506, 17.657], [8.552, 6.549, 15.115], [4.11, 7.462, 13.139], [3.559, 0.738, 13.674], [8.083, 3.714, 13.431], [9.764, 6.066, 15.842]]}, "structure_after_r2SCAN": {"cell_angstrom": [10.5, 10.5, 28.0], "elements": "O O O O Si O O Si O O O Si O O Si O O Si O O O O O O O O O O Si O Si O Si O O Si O Si O O O O Si O Si O O Si O O Si Si Si O O Si O O O O O Si Si O Si Si O Si Si Si O O O O O O O O O O O Hf Hf O Hf Hf O O O O O O O O O O O O O Hf O Hf O Hf O O O Hf O O O O Hf O O O O O Hf O Hf O Hf Hf Hf Hf Hf Hf Hf Hf O O O Hf Hf O O Hf O O O Hf O Hf Be O Be O O O O O Be Be O O O O Th Th Be Be", "tags": "101111010100111100110011010010011000100010010101010101110000000101001001112111112221212111222121222222121211122211112212112111112122122222221112111111111111111111", "positions_angstrom": [[0.867, 1.752, 9.891], [8.316, 8.392, 5.334], [7.67, 2.523, 11.817], [2.677, 5.374, 13.39], [5.184, 5.016, 10.713], [1.569, 3.394, 11.783], [6.318, 6.711, 5.155], [6.791, 1.118, 11.937], [1.421, 1.264, 5.409], [8.868, 2.408, 14.162], [6.534, 1.057, 5.834], [5.37, 5.598, 5.847], [4.452, 9.385, 10.033], [4.324, 5.017, 9.358], [7.684, 6.223, 14.141], [2.448, 0.877, 11.79], [9.181, 1.003, 5.475], [1.27, 0.757, 8.706], [8.002, 0.252, 12.609], [1.883, 8.579, 13.586], [0.269, 9.429, 5.61], [5.67, 9.144, 5.642], [8.164, 6.746, 12.64], [3.19, 7.491, 8.802], [2.613, 5.385, 7.45], [9.027, 4.499, 12.078], [7.86, 4.992, 8.011], [8.038, 2.604, 7.192], [8.069, 3.754, 10.905], [3.978, 0.631, 5.61], [2.709, 4.539, 6.066], [9.196, 6.094, 10.083], [2.946, 8.728, 9.848], [3.137, 3.019, 6.363], [5.168, 0.045, 7.907], [8.206, 8.943, 8.234], [1.725, 9.765, 9.395], [0.126, 0.5, 5.993], [1.202, 4.577, 5.474], [2.591, 0.856, 7.779], [6.207, 0.781, 10.45], [9.595, 8.329, 7.656], [6.825, 8.054, 5.917], [2.589, 8.038, 11.271], [2.78, 1.459, 6.278], [7.267, 9.2, 9.588], [8.992, 4.563, 5.672], [9.381, 6.165, 11.74], [10.44, 6.802, 5.681], [5.62, 1.436, 12.958], [10.389, 5.257, 6.154], [2.867, 3.972, 12.568], [3.793, 6.082, 8.291], [0.259, 6.838, 12.092], [9.111, 3.553, 9.692], [9.217, 0.985, 13.46], [3.939, 5.173, 5.178], [8.042, 10.459, 7.669], [7.034, 8.044, 7.546], [0.086, 0.824, 7.605], [4.993, 6.322, 7.248], [9.786, 8.22, 6.04], [7.77, 4.099, 6.662], [6.242, 6.854, 14.44], [9.235, 4.966, 8.881], [5.799, 10.064, 9.417], [6.305, 4.276, 6.003], [5.329, 0.082, 6.284], [1.184, 1.809, 11.493], [7.97, 1.132, 6.557], [10.423, 5.112, 7.789], [4.245, 4.134, 11.718], [3.236, 2.837, 13.685], [10.474, 3.319, 19.175], [6.45, 6.87, 22.758], [10.908, 6.883, 19.081], [7.515, 4.159, 16.733], [10.49, 1.64, 17.082], [5.59, -0.144, 19.128], [2.964, 4.343, 15.757], [9.213, 1.619, 20.995], [2.493, 8.616, 22.384], [5.079, -0.133, 21.285], [3.148, 10.084, 15.708], [10.326, 3.369, 21.285], [6.769, 5.092, 18.635], [6.491, 5.114, 20.802], [5.375, 5.27, 17.152], [6.667, 4.399, 10.484], [5.265, 3.439, 19.101], [8.892, 6.865, 22.81], [3.64, -0.134, 22.808], [3.964, 5.117, 20.996], [2.358, 3.098, 18.259], [1.199, 6.869, 22.756], [2.491, 0.043, 18.678], [6.45, 3.366, 22.76], [1.242, 8.615, 20.799], [3.64, 3.366, 22.812], [2.492, 5.116, 22.384], [8.891, -0.134, 22.808], [7.745, 8.616, 22.385], [2.76, 8.275, 17.662], [2.493, 1.614, 22.384], [1.066, 6.438, 15.506], [1.241, 5.117, 20.798], [10.429, -0.127, 19.163], [1.096, 8.752, 18.679], [5.28, 6.87, 19.174], [3.963, 1.618, 20.996], [9.215, 8.616, 20.995], [9.212, 5.118, 20.994], [1.842, 8.323, 15.49], [10.447, 1.279, 12.406], [4.917, 9.288, 13.143], [4.756, 1.585, 17.388], [8.891, 3.368, 22.812], [6.491, 1.608, 20.802], [4.242, 6.882, 17.297], [1.24, 1.608, 20.8], [4.073, 3.667, 17.31], [7.832, 6.708, 18.667], [7.743, 1.615, 22.386], [6.79, 8.4, 18.694], [4.06, 10.172, 17.482], [1.135, 5.018, 18.585], [1.185, 1.586, 18.713], [9.067, 3.179, 17.488], [5.078, 3.368, 21.288], [6.417, 1.729, 18.654], [3.64, 6.866, 22.81], [6.491, 8.614, 20.802], [3.47, 7.008, 15.381], [10.329, -0.132, 21.283], [7.743, 5.116, 22.386], [3.963, 8.617, 20.995], [1.2, 3.368, 22.754], [5.078, 6.868, 21.285], [6.45, -0.132, 22.758], [1.199, -0.133, 22.756], [7.332, 4.558, 14.096], [9.341, -0.034, 16.658], [7.899, 1.415, 17.316], [10.329, 6.867, 21.283], [6.632, 4.014, 15.44], [2.965, 5.54, 18.129], [2.376, 5.621, 15.005], [7.84, 3.344, 19.087], [10.896, 9.094, 16.785], [9.531, -0.028, 14.702], [5.239, 3.341, 15.484], [5.366, 6.484, 11.288], [3.928, 3.594, 14.802], [1.413, 7.831, 12.26], [10.295, 4.817, 17.05], [5.373, 8.609, 17.197], [8.133, 9.304, 17.658], [8.89, 6.369, 15.182], [4.447, 7.255, 13.101], [3.722, 0.484, 13.51], [8.318, 3.582, 13.39], [10.146, 5.906, 15.867]]}, "run_times": ["melt and quench of 2 cells with the learned potential PET-MAD, 64 runs (162 atoms): 2,350 to 7,315 s each on 4 vCPUs (AMD EPYC, Intel Xeon).", "r²SCAN relaxation, 128 runs (162 atoms): 141 to 1,270 s each on 16 vCPUs (AMD EPYC, Intel Xeon).", "HSE06 single point, 4 runs (162 atoms): 645 to 1,052 s each on 16 vCPUs (AMD EPYC, Intel Xeon)."]}